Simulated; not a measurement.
{"formula": "CdZnO2", "space_group": "Pna2_1", "property": "point defect", "of": {"defect": "O vacancy", "site": ["O", "4a", 0.0614, 0.6076, 0.3634]}, "method": {"name": "DD-RSH-CAM supercell at one k-point, with the atoms held where r²SCAN left them after a search in PBEsol, and corrected for its size", "program": "VASP 6.6.1, with our DFT code for the band gap and the permittivities, and pydefect 0.10.1 for the correction", "known_error": "Seven anion vacancies' levels were 0.2 eV from measured ones on average."}, "notes": ["Those differ slightly, which adds to the error of any difference between the runs, and can by itself fail a check.", "Charges from +2 to 0 were calculated, in a supercell of 64 atoms whose images lie 10.6 Å apart. There, at one mean-value k-point, away from Γ, VASP relaxed eight defect structures with PBEsol, and then, with r²SCAN, the best at each charge that the defect held. A relaxation stops, often at its first step in the second functional, once it is predicted to gain under 4 meV more in the first or 8 meV in the second, and that gain is counted. One that runs out of steps may have up to 50 meV left. The size correction (after Kumagai and Oba) uses a static permittivity of 10.1 to 11.1 by axis, from our DFT code's perturbation theory with r²SCAN. That functional gives this crystal a direct gap of only 0.48 eV, so the permittivity is a rough one, from a coarse k-mesh that avoids the points of high symmetry. Of two sites it is on the one that is lowest at a charge of +2, by 0.00 eV in PBEsol. Its other charges were started only there, and on another site its levels may differ.", "In our tests on nine oxides of Zn, Cd or main-group metals, DD-RSH-CAM's gap was always wider than the measured one, by 0.7 eV on average. So this gap may be too wide, and levels may lie nearer one edge or both than is given.", "The remaining notes are on the crystal's structure and ground state.", "The gap of an oxide of Zn, Cd, In or tetravalent Sn in r²SCAN is often half the real one."], "caution": "Some of these results are doubtful; see the notes after them.", "values": {"host_band_gap_eV": 2.46, "stable_charges": [2, 0], "further_charges_may_be_stable": true, "transition_levels": [{"charges": "+2/0", "above_valence_band_eV": 1.99, "below_conduction_band_eV": 0.47}]}, "structure": {"cell": {"a": 5.896, "b": 6.891, "c": 5.452}, "sites": [["Cd", "4a", 0.0898, 0.1229, 0], ["Zn", "4a", 0.0765, 0.6266, 0.0028], ["O", "4a", 0.0614, 0.6076, 0.3634], ["O", "4a", 0.1004, 0.1423, 0.4069]], "relaxed_in": "r²SCAN", "starting_structure": "a calculated one from the Alexandria database"}, "ground_state": {"method": "r²SCAN", "program": "our DFT code", "energy_above_hull_meV_per_atom": 41, "magnetic_order": "none"}, "notes_on_the_results": {"notes": ["VASP then ran DD-RSH-CAM on three of the defect's structures and on the perfect cell, with the atoms held. Those are the states that were stable in r²SCAN or might become so, and the hybrid hasn't tested any other charge. The valence-band top is the perfect cell's highest level, moved by r²SCAN's step from its k-point to the true top, and the gap of 2.5 eV is DD-RSH-CAM's by our DFT code. DD-RSH-CAM's share of exact exchange falls from 100% at short range to 17% at long range, which is the inverse of the crystal's electronic permittivity, and is half way between at 0.4 Å.", "As the Fermi level rises through the gap, the defect's charge goes from +2 to 0. (+2/0) lies 1.99 eV above the valence-band top and 0.47 eV below the conduction-band bottom. It takes more than one electron at once, but there the charge +1 lies 0.07 eV higher, so near that a negative U isn't shown. No negative state was found to be stable in the gap.", "Counting from the valence-band top, the study from r²SCAN's energies, in HSE06's gap of 1.6 eV, has (+2/0) at 1.22 eV. That puts (+2/0) 0.38 eV below HSE06's conduction-band bottom.", "At a charge of +2, its 2 nearest Zn (at first 1.97 Å away) move about 0.45 Å outwards, and its 2 nearest Cd (at first 2.19 Å away) move about 0.35 Å outwards. At a charge of 0, its 2 nearest Zn (at first 1.97 Å away) move about 0.05 Å inwards, and its 2 nearest Cd (at first 2.19 Å away) move about 0.35 Å inwards.", "No run was made at a negative charge, since the search stops where PBEsol shows no level of the defect's own for more electrons, so such a state isn't ruled out.", "The remaining notes are on the crystal's structure and ground state.", "Learned potentials relaxed some other structures of this formula and put them higher, and DFT didn't calculate them, so one may still be lower."]}, "run_times": {"this_property": ["Our DFT code, r²SCAN DFPT permittivity and Born charges with their ground state (16 atoms, 160 k-points, further k-points of its own for the field's response): 3.2 min on 16 vCPUs (AMD EPYC).", "Our DFT code, RPA@r²SCAN dielectric matrix at one q-point with its ground state (16 atoms, 2 k-points, 924 empty bands, 150 eV screening cutoff): 21 s on 16 vCPUs (AMD EPYC).", "Our DFT code, DD-RSH-CAM single point (16 atoms, 90 k-points): 2.2 min on 16 vCPUs (AMD EPYC).", "Our DFT code, r²SCAN single point (16 atoms, 48 k-points): 11 s on 4 vCPUs (AMD EPYC).", "Our DFT code, HSE06 single point (16 atoms, 90 k-points): 1.8 min on 16 vCPUs (AMD EPYC).", "Our DFT code, r²SCAN single point with band energies (16 atoms, 108 k-points, bands at 4 k-points): 20 s on 4 vCPUs (AMD EPYC).", "Our DFT code, r²SCAN DFPT permittivity and Born charges with their ground state (16 atoms, 32 k-points): 2.6 min on 16 vCPUs (AMD EPYC).", "Our DFT code, r²SCAN DFPT Γ-point phonons with their ground state (16 atoms, 32 k-points): 14 min on 16 vCPUs (AMD EPYC).", "pydefect, finite-size charge corrections, 9 runs: 2 to 3 s each on 4 vCPUs, summing to 20 s.", "Its runs, timed or not, include those on the perfect crystal, and the semilocal search for the defect's structures."]}}